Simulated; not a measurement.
{"formula": "Y3Ag2", "space_group": "I4/mmm", "property": "orbital make-up of the electronic states", "method": {"name": "r²SCAN, with Löwdin's projections of the states", "program": "our DFT code", "known_error": "In our tests on 61 crystals, our DFT code and VASP agreed within 0.05 eV on a centre and 1 point on a share nine times in ten, but another choice of orbitals often changes a share by 10 to 60% of itself, and typically moves a centre by 0.1 eV, or by 0.3 for an early metal's d and 0.7 for a metal's p."}, "notes": ["Our DFT code projects the states on free atoms' orbitals, made orthogonal by Löwdin's method, and our own script averages over energy, so counts and shares are approximate.", "A shell's centre is the mean energy of the middle 80% of its filled states, over all its element's atoms, and its marks are the means around their 10% and 90% points. Its count includes its share of the bonds, so a formally empty shell has one too.", "Energies are from the Fermi level, and states are counted down to −12 eV, or −17 for Y 4d. A shell may have gaps between its marks, so its centre is a mean and needn't be a level. Weight in a distant band can pull a mark far out, and the centre too.", "Densities of states are of both spins, and are converged to about 5%, except beside narrow peaks and in dips. Those at the Fermi level are averaged over about 0.1 eV, so beside a steep edge they take in its tail.", "The rest of the states lies in shells that aren't named, such as most elements' outer s, or in no orbital, as between the atoms. Most metals' empty p shells aren't projected on, so their neighbours' counts and shares take in part of that weight.", "The d shell of Y is wide enough to take in part of the neighbours' states, so its weight in the filled states and at the Fermi level can be too high.", "The remaining notes are on the crystal's structure and ground state.", "r²SCAN can give a metal moments that are too large, or that the real one lacks, and can choose the wrong order."], "structure": {"cell": {"a": 3.625, "c": 19.636}, "sites": [["Y", "2a", 0, 0, 0], ["Y", "4e", 0, 0, 0.1847], ["Ag", "4e", 0, 0, 0.4064]], "relaxed_in": "r²SCAN", "starting_structure": "a calculated one from the Alexandria database"}, "values": {"filled_shells": {"Y 4d": {"electrons_per_atom": 2.1, "centre_eV": -1.47, "lower_mark_eV": -4.6, "upper_mark_eV": -0.3}, "Ag 4d": {"electrons_per_atom": 9.7, "centre_eV": -5.21, "lower_mark_eV": -5.5, "upper_mark_eV": -4.8}}, "states_at_the_fermi_level_per_eV_per_atom": 0.59, "mean_states_per_eV_per_atom_in_ranges_from_the_fermi_level": {"−1.5 to 0 eV": 0.73, "−0.3 to 0 eV": 0.6, "0 to 0.3 eV": 0.67, "0 to 1.5 eV": 0.92}, "shares_at_the_fermi_level_percent": {"Y 4d": 74, "Ag 4d": 3, "the rest": 23}, "states_at_the_fermi_level_per_eV_per_atom_of_its_element": {"Y 4d": 0.73, "Ag 4d": 0.048}}, "ground_state": {"method": "r²SCAN", "program": "our DFT code", "energy_above_hull_meV_per_atom": 13, "magnetic_order": "antiferromagnetic"}, "notes_on_the_results": {"notes": ["Within 1.5 eV of the Fermi level the density of states, per eV and atom and averaged over about 0.1 eV, is highest (1.53) at +0.55 eV. It stays above half of that from +0.23 to +0.78 eV. Within 1.5 eV of the Fermi level it is lowest (0.41) at the lower end of that range."]}, "run_times": {"this_property": ["Our DFT code, r²SCAN single point with density of states (10 atoms, 300 k-points, 1,296-point k-mesh for the density of states, spin-polarised): 67 s on 16 vCPUs (AMD EPYC)."]}}